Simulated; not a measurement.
{"formula": "La2Cu3ZnAl4", "space_group": "P-4m2", "property": "orbital make-up of the electronic states", "method": {"name": "r²SCAN, with Löwdin's projections of the states", "program": "our DFT code", "known_error": "In our tests on 61 crystals, our DFT code and VASP agreed within 0.05 eV on a centre and 1 point on a share nine times in ten, but another choice of orbitals often changes a share by 10 to 60% of itself, and typically moves a centre by 0.1 eV, or by 0.3 for an early metal's d and 0.7 for a metal's p."}, "notes": ["Our DFT code projects the states on free atoms' orbitals, made orthogonal by Löwdin's method, and our own script averages over energy, so counts and shares are approximate.", "A shell's centre is the mean energy of the middle 80% of its filled states, over all its element's atoms, and its marks are the means around their 10% and 90% points. Its count includes its share of the bonds, so a formally empty shell has one too.", "In our tests against measurement (in arXiv:1505.05245 and arXiv:2007.11150), r²SCAN put the d states of Zn and Cd 1.6 to 3.2 eV too high.", "Energies are from the Fermi level, and states are counted down to −12 eV, or −17 for La 5d, Zn 3d and Al 3p. A shell may have gaps between its marks, so its centre is a mean and needn't be a level. Weight in a distant band can pull a mark far out, and the centre too.", "Densities of states are of both spins, and are converged to about 5%, except beside narrow peaks and in dips. Those at the Fermi level are averaged over about 0.1 eV, so beside a steep edge they take in its tail.", "The rest of the states lies in shells that aren't named, such as most elements' outer s, or in no orbital, as between the atoms. Most metals' empty p shells aren't projected on, so their neighbours' counts and shares take in part of that weight.", "The d shell of La is wide enough to take in part of the neighbours' states, so its weight in the filled states and at the Fermi level can be too high.", "The f shell of La is empty in the free atom, so its count is mixed in from other states, and its weight in the filled states and at the Fermi level depends much on the projection."], "values": {"filled_shells": {"La 5d": {"electrons_per_atom": 2.4, "centre_eV": -2.01, "lower_mark_eV": -5.8, "upper_mark_eV": -0.2}, "La 4f": {"electrons_per_atom": 0.1, "centre_eV": -1.61, "lower_mark_eV": -4.3, "upper_mark_eV": -0.2}, "Cu 3d": {"electrons_per_atom": 9.7, "centre_eV": -3.29, "lower_mark_eV": -3.9, "upper_mark_eV": -2.6}, "Zn 3d": {"electrons_per_atom": 9.9, "centre_eV": -7.41, "lower_mark_eV": -7.6, "upper_mark_eV": -7.2}, "Al 3p": {"electrons_per_atom": 2.5, "centre_eV": -2.43, "lower_mark_eV": -7.1, "upper_mark_eV": -0.4}}, "states_at_the_fermi_level_per_eV_per_atom": 0.52, "mean_states_per_eV_per_atom_in_ranges_from_the_fermi_level": {"−1.5 to 0 eV": 0.61, "−0.3 to 0 eV": 0.62, "0 to 0.3 eV": 0.43, "0 to 1.5 eV": 0.31}, "shares_at_the_fermi_level_percent": {"La 5d": 41, "Al 3p": 36, "Cu 3d": 7, "La 4f": 3, "the rest": 12}, "states_at_the_fermi_level_per_eV_per_atom_of_its_element": {"La 5d": 1.09, "La 4f": 0.074, "Cu 3d": 0.12, "Zn 3d": 0.015, "Al 3p": 0.48}}, "structure": {"cell": {"a": 4.298, "c": 10.274}, "sites": [["La", "2g", 0, 0.5, 0.2482], ["Cu", "1a", 0, 0, 0], ["Cu", "2g", 0, 0.5, 0.6264], ["Zn", "1b", 0.5, 0.5, 0], ["Al", "1c", 0.5, 0.5, 0.5], ["Al", "1d", 0, 0, 0.5], ["Al", "2g", 0, 0.5, 0.8676]], "relaxed_in": "r²SCAN", "starting_structure": "a calculated one from the Alexandria database"}, "ground_state": {"method": "r²SCAN", "program": "our DFT code", "energy_above_hull_meV_per_atom": 31, "magnetic_order": "none"}, "notes_on_the_results": {"notes": ["Within 1.5 eV of the Fermi level the density of states, per eV and atom and averaged over about 0.1 eV, is highest (0.76) at −0.55 eV. It stays above half of that from −1.63 to +0.42 eV, which reaches beyond those 1.5 eV. Within 1.5 eV of the Fermi level it is lowest (0.22) at +1.05 eV."]}, "run_times": {"this_property": ["Our DFT code, r²SCAN single point with density of states (10 atoms, 256 k-points, 1,575-point k-mesh for the density of states): 34 s on 16 vCPUs (AMD EPYC)."]}}